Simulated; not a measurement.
{"formula": "AlPO4", "space_group": "R-3", "property": "Bader charges", "method": {"name": "r²SCAN, with Bader's analysis of the density", "program": "our DFT code", "known_error": "In our tests on over 100 crystals, our DFT code's and VASP's mean charges of an element differed by 0.01 e in the median, and by about 0.3 e at most, in perchlorates, where our DFT code's match a calculation with all the electrons."}, "notes": ["A Bader charge is not an oxidation state: in a salt it's usually smaller, and in an alloy it also counts how the atoms share the space.", "Our own script averages the atoms' charges, and gives any maximum of the density on a bond between two like atoms of a non-metal or metalloid to those atoms.", "The remaining notes are on the crystal's structure and ground state.", "The gap in r²SCAN is typically 20 to 30% too narrow, by our tests."], "caution": "The crystal's structure or ground state is in some doubt; see the notes after the results.", "structure": {"cell": {"a": 20.885, "c": 5.011}, "sites": [["Al", "18f", 0.0493, 0.2479, 0.3056], ["P", "18f", 0.0505, 0.8049, 0.2091], ["O", "18f", 0.0095, 0.5847, 0.9859], ["O", "18f", 0.0119, 0.2037, 0.608], ["O", "18f", 0.0209, 0.7791, 0.9282], ["O", "18f", 0.1086, 0.5559, 0.8633]], "relaxed_in": "r²SCAN", "starting_structure": "a calculated one from the Materials Project"}, "values": {"mean_charges_e": {"Al": 2.61, "P": 3.95, "O": -1.64}, "mean_basin_volumes_Å3": {"Al": 3.5, "P": 2.7, "O": 18.7}}, "ground_state": {"method": "r²SCAN", "program": "our DFT code", "energy_above_hull_meV_per_atom": 15, "magnetic_order": "none"}, "notes_on_the_results": {"notes": ["The basins leave out 23% of the cell, where the density is under 0.001 electrons per bohr³.", "The remaining notes are on the crystal's structure and ground state.", "The crystal lies 15 meV per atom above another structure of this formula, a measured one (COD 9010367) in space group P3_121."]}, "run_times": {"this_property": ["Our DFT code, r²SCAN single point with Bader charges (36 atoms, 72 k-points): 23 s on 16 vCPUs (AMD EPYC)."]}}